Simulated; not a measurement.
{"formula": "Sc6AuAl3", "space_group": "P2_1/m", "property": "Mössbauer parameters", "of": {"nucleus": "197Au"}, "method": {"name": "r²SCAN", "program": "dft", "known_error": "Those of linear gold(I) were 11 to 38% too small, and those of square-planar gold(III) up to 1.9 mm/s off, most of all where the measured one is near zero. These runs use the DFT code's usual PAW data, as the ground state did."}, "notes": ["The hyperfine field rests on the calculated magnetic order, leaves out its orbital and dipolar parts, which can be as large, and isn't given as a value. It has hardly been tested at this nucleus, and may be several times off.", "Spin–orbit coupling is left out, which can move the gradients at and beside Au. In our tests it moved some heavy elements' by next to nothing, and Bi's in Bi₂Se₃ by over half.", "The gradients are those of the magnetic state, whose order, uneven filling of the orbitals or slight distortion can give a site a gradient or an asymmetry that the structure's symmetry forbids.", "Where the asymmetry is near 1, the signs and Vzz's axis say little.", "The line was fitted to shifts from −1.47 to +2.45 mm/s, so one outside that range may be further off."], "caution": "The crystal's structure or ground state is in some doubt; see the notes after the results.", "structure": {"cell": {"a": 8.33, "b": 4.831, "c": 10.767, "beta": 108.36}, "sites": [["Sc", "2e", 0.0352, 0.25, 0.4184], ["Sc", "2e", 0.2673, 0.25, 0.002], ["Sc", "2e", 0.3565, 0.25, 0.3264], ["Sc", "2e", 0.3954, 0.25, 0.6149], ["Sc", "2e", 0.6605, 0.25, 0.1993], ["Sc", "2e", 0.843, 0.25, 0.842], ["Au", "2e", 0.5328, 0.25, 0.8735], ["Al", "2e", 0.1116, 0.25, 0.7173], ["Al", "2e", 0.7321, 0.25, 0.5365], ["Al", "2e", 0.9737, 0.25, 0.1294]], "relaxed_in": "r²SCAN", "starting_structure": "a calculated one from the Alexandria database"}, "values": {"sites": {"Au": {"isomer_shift_mm_per_s": null, "quadrupole_splitting_mm_per_s": -1.79, "Vzz_1e21_V_per_m2": -15.3, "asymmetry": 0.81, "Vzz_axis": "along b", "contact_hyperfine_field_T": null}}}, "ground_state": {"method": "r²SCAN", "program": "dft", "energy_above_hull_meV_per_atom": 61, "magnetic_order": "ferromagnetic", "kind_of_order_is_decided_in_this_method": false}, "notes_on_the_results": {"notes": ["The parameters are for atoms at rest. Velocities are for the γ ray of 77.3 keV. The splitting has the sign of eQVzz, for the ground level's tabulated quadrupole moment Q of +547 mb (Stone, IAEA, INDC(NDS)-0833, 2021).", "At Au the isomer shift comes out as +6.11 mm/s.", "At Au the calculation gives a contact hyperfine field of −7.4 T, counted as positive along the crystal's net spin moment.", "By Löwdin's projections in the DFT code, Au's d orbitals hold 9.53 electrons, and dxy + dx²−y² − (dxz + dyz)/2 − dz² is 0.00, with z along the axis of Vzz. These counts move charge from anions to cations, so they compare only between sites with like neighbours, and to about 0.03 electron. A positive imbalance makes Vzz more positive, but uneven p orbitals, which aren't counted, often outweigh it.", "The isomer shift is against a source in Pt, from the density at the nucleus by a straight line that is fitted to the measured shifts of 12 sites. It misses those by nearly a fifth of their range, so the shift isn't given as a value.", "The remaining notes are on the crystal's structure and ground state.", "The magnetic order is undecided, since the lowest states are too close to rank with confidence. DFT often gives a metal weak moments that the real one lacks, so this one's may not be real."]}, "run_times": {"this_property": ["r²SCAN single point with electric field gradients (20 atoms, 432 k-points, spin-polarised): 4.2 min on 16 vCPUs (Intel Xeon).", "r²SCAN single point with electric field gradients on a coarser k-mesh as a check (20 atoms, 200 k-points, spin-polarised): 2.6 min on 16 vCPUs (Intel Xeon).", "r²SCAN single point (20 atoms, 200 k-points, spin-polarised): 5.9 min on 16 vCPUs (Intel Xeon).", "Together these used 3.4 vCPU-hours."]}}